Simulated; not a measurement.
{"formula": "AgBi2CuO2Se2", "space_group": "P-4m2", "property": "elastic stiffness", "method": {"name": "r²SCAN, from the stresses under small strains with the atoms relaxed, at 0 K", "program": "dft", "known_error": "In our tests of r²SCAN on semiconductors and insulators without moments, the bulk modulus was typically 6% from the measured one (167 crystals), and the shear modulus 4%, mostly too high (57)."}, "notes": ["The values leave out spin–orbit coupling.", "The remaining notes are on the crystal's structure and ground state.", "r²SCAN binds monovalent Cu in oxides too weakly against divalent Cu and the metal, by about 0.1 eV for each Cu atom in our test against measurement. So it makes Cu₂O unstable against CuO and Cu, though the real one is stable.", "The ground state's two gaps alone don't show whether spin–orbit coupling has inverted the bands.", "r²SCAN puts Cu's and Ag's filled d levels too high, so such a compound's gap is typically 0.6 to 1.1 eV too narrow, and can close.", "With spin–orbit coupling a gap in r²SCAN is usually too narrow, unless the bands are inverted, so it needn't be nearer the real one than the gap without."], "caution": "Some of these results are doubtful; see the notes after them.", "structure": {"cell": {"a": 3.949, "c": 9.36}, "sites": [["Ag", "1a", 0, 0, 0], ["Bi", "2g", 0, 0.5, 0.367], ["Cu", "1b", 0.5, 0.5, 0], ["O", "1c", 0.5, 0.5, 0.5], ["O", "1d", 0, 0, 0.5], ["Se", "2g", 0, 0.5, 0.8104]], "relaxed_in": "r²SCAN", "starting_structure": "a calculated one from the Open Quantum Materials Database"}, "values": {"bulk_modulus_GPa": null, "shear_modulus_GPa": null, "young_modulus_GPa": null, "poisson_ratio": null, "elastically_stable": null, "elastic_constants_GPa": null, "density_g_per_cm3": 8.86}, "ground_state": {"method": "r²SCAN", "program": "dft", "energy_above_hull_meV_per_atom": 27, "magnetic_order": "none"}, "notes_on_the_results": {"notes": ["A strain of about 1% moves atoms by up to 0.44 Å, and that cell ends about 10 meV per atom below the relaxed crystal. So the crystal is unstable, or only a small barrier keeps it from a lower structure, and there are no reliable elastic constants. Atoms of the site Cu move furthest, one of them roughly along [20−1], under the strain ε₂ = +1%, ε₅ = −1.5% (x along a and y in the plane of a and b).", "A linear fit to the stresses all the same gives, in GPa, C₁₁ = 147, C₁₂ = 62.0, C₁₃ = 57.7, C₃₃ = 106, C₄₄ = −121, C₆₆ = 47.2 (atoms relaxed under strains of about 1%, x along a and y in the plane of a and b). By those the crystal would be mechanically unstable, but such a fit can't show that it is. These numbers may be far off, and don't count as results.", "That fit includes the lower structure's stress, so its numbers aren't this crystal's."]}, "run_times": {"this_property": ["r²SCAN relaxation in a fixed cell for the elastic constants, 4 runs (8 atoms, 384 k-points): from 22 s (3 steps) to 76 s (9 steps) on 16 vCPUs (AMD EPYC), summing to 3.0 min."]}}